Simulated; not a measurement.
{"formula": "Rb3CuO3", "space_group": "P-1", "property": "relaxed structure and formation energy", "method": {"name": "r²SCAN", "program": "dft", "known_error": "On oxides and halides in our tests, it missed measured formation enthalpies by 0.07 eV per atom and volumes by 1% on average. Its competing phases and elements may have used any of our builds. Put on one zero, their energies agreed within 0.13 meV per atom in nine of ten, but about one magnetic run in fifty ended in another state."}, "notes": ["A learned potential took the relaxation's first steps, and DFT finished it. No distortion of lower symmetry was looked for, except any that an order of spins or orbitals brings, so the crystal may be unstable against one.", "The hull is built from a list of measured and predicted phases of these elements, in the same method. Most of those were relaxed by a learned potential and then loosely by DFT, which in a few left the potential's cell as it was.", "In our tests the cohesive energies of 22 transition metals missed by 0.4 eV per atom on average, and a compound carries its elements' errors in proportion.", "A label such as Rb1 counts that element's sites, in the structure's order.", "The formation energy is relative to bcc Rb, fcc Cu and O₂ molecules.", "r²SCAN binds monovalent Cu in oxides too weakly against divalent Cu and the metal, by about 0.1 eV for each Cu atom in our test against measurement. So it makes Cu₂O unstable against CuO and Cu, though the real one is stable.", "In our tests on oxides and fluorides of Cu or Ag that is beyond divalent, the gap in r²SCAN was typically 45 to 65% narrower than HSE06's, which may itself be too wide."], "structure": {"cell": {"a": 6.278, "b": 7.048, "c": 6.899, "alpha": 78.09, "beta": 65.05, "gamma": 86.08}, "sites": [["Rb", "2i", 0.19, 0.0598, 0.099], ["Rb", "2i", 0.2073, 0.652, 0.4683], ["Rb", "2i", 0.259, 0.5871, 0.9532], ["Cu", "2i", 0.3414, 0.1576, 0.5113], ["O", "2i", 0.1363, 0.2755, 0.7323], ["O", "2i", 0.2795, 0.3235, 0.3], ["O", "2i", 0.4351, 0.9713, 0.6954]], "relaxed_in": "r²SCAN", "before_relaxation": {"source": "a guess, made by putting other elements into another crystal's structure, and relaxing or resizing it with learned potentials", "space_group": "P-1", "cell": {"a": 6.392, "b": 6.891, "c": 6.926, "alpha": 79.95, "beta": 64.9, "gamma": 86.79}, "sites": [["Rb", "2i", 0.19, 0.0596, 0.093], ["Rb", "2i", 0.1983, 0.6592, 0.4783], ["Rb", "2i", 0.2637, 0.5762, 0.9538], ["Cu", "2i", 0.341, 0.1579, 0.5114], ["O", "2i", 0.1258, 0.2732, 0.7339], ["O", "2i", 0.2874, 0.3241, 0.3007], ["O", "2i", 0.4145, 0.9601, 0.6937]]}}, "values": {"formation_energy_eV_per_atom": -1.165, "energy_above_hull_meV_per_atom": 0, "cohesive_energy_eV_per_atom": 3.26, "band_gap_eV": 1.47, "gap_is_direct": true, "least_direct_gap_eV": 1.47, "density_g_per_cm3": 4.51, "volume_Å3_per_atom": 19.34, "magnetic_order": "none", "dimensions_of_bonding": 3, "is_polar": false, "nearest_neighbours_Å": {"Cu–O": 1.83, "Rb–O": 2.71}, "neighbours": {"Rb1 and Rb3": "5 O at 2.71 to 3.22 Å [more O from 3.57 Å]", "Rb2": "5 O at 2.73 to 3.29 Å and 1 Cu at 3.28 Å [1 more O at 3.65 Å]", "Cu": "4 O at 1.83 to 1.88 Å [CuO₄ square, angles 80 to 94°]", "O1": "1 Cu at 1.84 Å and 6 Rb at 2.79 to 3.22 Å", "O2": "1 Cu at 1.83 Å and 5 Rb at 2.71 to 2.80 Å", "O3": "2 Cu at 1.87 and 1.88 Å (100° apart) and 4 Rb at 2.73 to 3.29 Å"}, "shortest_distances_of_other_pairs_Å": {"Cu–Cu": 2.86, "Rb–Rb": 3.31}, "lowest_mixture_of_other_formulas": [{"formula": "Rb7Cu3O8", "space_group": "P1", "share_of_atoms": 0.643, "formation_energy_eV_per_atom": -1.16, "structure_is_by_analogy": true}, {"formula": "Rb3CuO2", "space_group": "P2_1/c", "share_of_atoms": 0.214, "formation_energy_eV_per_atom": -1.137, "structure_is_from": "the Materials Project"}, {"formula": "Rb2O2", "space_group": "Immm", "share_of_atoms": 0.143, "formation_energy_eV_per_atom": -1.125, "structure_is_from": "the Materials Project"}], "energy_above_that_mixture_meV_per_atom": -15}, "notes_on_the_results": {"notes": ["Through its 4 O, Cu shares an edge with 1 Cu. That count leaves out Rb.", "Another structure of this formula, one built by analogy in space group P4_2/mnm, lies 31 meV per atom above the crystal.", "No moments survive from a start with parallel spins.", "The band gap is direct, at Γ."]}, "run_times": {"relaxation_and_ground_state": ["The learned potential PET-MAD, first guess at the structure, which DFT may not use (14 atoms): 19 s on 4 vCPUs (Intel Xeon).", "r²SCAN single point, 2 runs (14 atoms): 9 s (48 k-points, spin-polarised) and 9 s (150 k-points) on 16 vCPUs (Intel Xeon).", "r²SCAN relaxation (14 atoms, 48 k-points, 5 steps): 11 s on 16 vCPUs (Intel Xeon).", "r²SCAN single point with band energies (14 atoms, 48 k-points, bands at 154 k-points): 15 s on 16 vCPUs (Intel Xeon).", "r²SCAN single point with band energies (14 atoms, 48 k-points, bands at 8 k-points): 14 s on 4 vCPUs (Intel Xeon).", "Together these used 14 vCPU-minutes."]}}